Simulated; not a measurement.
{"formula": "CaPd2F11", "space_group": "I4/mcm", "property": "band gap", "method": {"name": "HSE06, without phonons or spin–orbit coupling", "program": "dft", "known_error": "We have no test on such magnets, and in our tests on 44 magnetic insulators of 3d metals HSE06 missed the measured gap by 0.7 eV on average."}, "notes": ["The least direct gap is taken within one spin.", "Coordinates of k are in the reciprocal axes of the conventional cell.", "The remaining notes are on the crystal's structure and ground state.", "Without a U, r²SCAN can turn an insulating oxide or halide with moments into a metal.", "r²SCAN can give a metal moments that are too large, or that the real one lacks, and can choose the wrong order."], "caution": "The crystal's structure or ground state is in some doubt; see the notes after the results.", "values": {"band_gap_eV": 0.13, "gap_type": "indirect", "valence_top_at": "Γ", "conduction_bottom_at": "zone-boundary point k = (0, 0, 1)", "least_direct_gap_eV": 0.2, "least_direct_gap_at": "zone-boundary point k = (0, 0, 1)", "sizes_of_the_largest_moments_within_atomic_spheres_μB": {"Pd": 0.19, "F": 0.12}}, "structure": {"cell": {"a": 8.757, "c": 10.24}, "sites": [["Ca", "4a", 0, 0, 0.25], ["Pd", "8h", 0.162, 0.662, 0], ["F", "4d", 0, 0.5, 0], ["F", "8h", 0.309, 0.809, 0], ["F", "32m", 0.0568, 0.2261, 0.3692]], "relaxed_in": "r²SCAN", "starting_structure": "a calculated one from the Alexandria database"}, "ground_state": {"method": "r²SCAN", "program": "dft", "energy_above_hull_meV_per_atom": 31, "band_gap_eV": 0.0, "magnetic_order": "ferromagnetic", "kind_of_order_is_decided_in_this_method": false}, "notes_on_the_results": {"notes": ["Both edges belong to the minority spin.", "The remaining notes are on the crystal's structure and ground state.", "The magnetic order is undecided, since the lowest states are too close to rank with confidence.", "The ground state's Fermi level lies about 0.2 eV below a gap of about 1.6 eV, with 2 holes between them for every 28 atoms."]}, "run_times": {"this_property": ["HSE06 single point with band energies, 2 runs (28 atoms, 45 k-points, spin-polarised): 60 s (bands at 6 k-points) and 67 s (bands at 5 k-points) on 32 vCPUs (AMD EPYC).", "PBEsol+U single point (28 atoms, 2×2×2 k-mesh, spin-polarised): 12 s on 4 vCPUs (AMD EPYC).", "HSE06 single point (28 atoms, 45 k-points, spin-polarised): 70 s on 16 vCPUs (AMD EPYC).", "Together these used 87 vCPU-minutes."]}}